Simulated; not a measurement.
{"molecule": "V(SiMe3)Cl3", "what": "How trichloro(trimethylsilyl)vanadium ionises, takes up an electron and breaks into ions, in the gas", "formula": "C3H9Cl3SiV", "ligands": {"SiMe3": "trimethylsilyl"}, "about": "Each species is calculated as one molecule in vacuum, in its lowest form found. Molecules are chosen to fill series, and some have never been made.", "series": ["The ions of M(SiMe3)Cl3, in the gas", "The ions of VCl3X, in the gas", "Ions by the loss of SiMe3 from M(SiMe3)Cl3, in the gas", "Ions by the loss of X from VCl3X, in the gas", "Ions by the loss of Cl from M(SiMe3)Cl3, in the gas", "Ions by the loss of Cl from VCl3X, in the gas"], "method": {"program": "PySCF 2.15.1, with density fitting. Our own code converges most of its orbitals, by direct minimisation, moves the atoms, and does some of its sums in a faster order.", "structures": "Relaxed in ωB97X-D3(BJ) and def2-TZVP (def2-SVP on C and H past 12 atoms), with core potentials beyond Kr, and with diffuse s and p functions for an anion. Differences of its forces gave the harmonic vibrations. Hirshfeld's charges and spins rest on spherical, spin-restricted Hartree–Fock atoms in their ground configurations, with fractional fillings.", "search": "A neutral's shapes, conformers and spins were searched with the learned potential OrbMol-v2, and then with DFT. Each ion was relaxed in its likely spins, first in def2-SVP, from the neutral's structure, from forms that the potential proposed and, with up to 8 atoms, from stretched and bent ones. It's the lowest form that any start reached, even if its bonds changed. Other isomers weren't searched for, and may lie lower. For V(SiMe3)Cl2⁺, a low form with other bonds that the search had passed over was then tried in ωB97M-V. Whatever its spin, such a further form is given only if, with the shared terms, it's over 0.05 eV below the first in ωB97M-V, and below it in another functional too.", "energies": "Differences of single points on those structures, with all electrons and scalar relativity (X2C), in x2c-TZVPPall with diffuse s, p and d functions (on H, x2c-TZVPall with a diffuse s). Each electronic state is the lowest found in ωB97X-D3(BJ), and the other methods start from it. Open shells are unrestricted, and so is a singlet where that was found to lower it. The main method is ωB97M-V, whose VV10 term is added after convergence, and B2GP-PLYP is a double hybrid. Each species has the spin that is lowest in ωB97M-V, unless all three other functionals put another lower. PBE0, and r²SCAN more so, tend to spread a hole or an extra electron too widely, which makes such ions too stable. An anion counts only if it holds its electron, in ωB97M-V and at its own structure, since the energy of one that doesn't depends on the basis.", "shared_terms": "Every method's value includes the same spin–orbit shift, from two-component X2C with Boettger's screening, in a split-valence basis, with 30% exact and 70% non-collinear Slater exchange, whose spin part is scaled where a transition metal's spin would otherwise change. In tests that scaling itself lowered a state by up to 0.14 eV (2% of an ionisation energy), and which states had it isn't recorded. The shift can also miss much of a degenerate level's lowering, which matters most in small radicals of heavy metals. Adiabatic values and thresholds are for 0 K, with the same unscaled zero-point energies. Vertical ones have none. An affinity is positive where the anion lies below the neutral.", "neutrals_whose_search_was_refined_in_PBE0-D3(BJ)_in_dft": ["V(SiMe3)Cl3", "VCl3", "SiMe3"]}, "checks_against_measurements": ["On 24 measured vertical ionisation energies of transition metals' compounds (d⁰ and d¹⁰ halides and oxides, metallocenes and two carbonyls), ωB97M-V is off by a mean of 0.22 eV (2.3%), which passes the limit of 5% that was set beforehand, as do its trends. It had no case like this one, so this counts as unchecked.", "On 23 measured adiabatic ionisation energies of transition metals' compounds (small oxides, carbonyls, Cp compounds and three monofluorides), ωB97M-V is off by a mean of 0.22 eV (2.9%), which passes the limit of 5% that was set beforehand, as do its trends. It had no case like this one, so this counts as unchecked.", "On 36 measured adiabatic electron affinities of transition metals' compounds (mostly oxides and carbonyls, with only two halides), ωB97M-V is off by a mean of 0.20 eV (9.8%), which passes the limit of 12% that was set beforehand, as do its trends. It had no case like this one, so this counts as unchecked.", "On 14 measured vertical detachment energies (two thirds of them of metal halides' closed-shell anions), ωB97M-V is off by a mean of 0.13 eV (2.7%), but that is too few to judge. It gave no value for 1 more. Its mean signed error is -2.0%, and its largest is 0.22 eV. Its differences between related molecules are 17% off, and 5 of the 5 that are clearly not zero have the right sign. The other methods' mean errors are PBE0-D3(BJ) 11.1% on 14, r²SCAN-D4 15.0% on 14, B2GP-PLYP-D3(BJ) 5.4% on 14, CCSD(T) 1.2% on 14.", "On 16 measured thresholds of dissociative ionisation (of halomethanes, three hydrides and three carbonyls), ωB97M-V is off by a mean of 0.25 eV (2.1%), which passes the limit of 3% that was set beforehand, as do its trends. It had no case like this one, so this counts as unchecked.", "Vertical affinities and the other thresholds have no check of their own."], "check_of_the_search": "120 of these molecules, of up to 25 atoms, were drawn at random and calculated again from other starts, with twice the search. Of 63 main-group ones, 59 kept their ionisation energies and adiabatic affinity within 0.05 eV (about 0.5% of an ionisation energy), and in 1 a value changed by over 0.2 eV or only one search found the ion. Of 57 with a transition metal, 54 kept their ionisation energies and adiabatic affinity within 0.05 eV (about 0.5% of an ionisation energy), and in none a value changed by over 0.2 eV or only one search found the ion.", "check_in_a_second_code": "Psi4 1.11 repeated ωB97M-V's single points for 56 small molecules drawn at random, from its own first guess and with no search for the electronic state. Of 99 adiabatic ionisation energies and affinities, 88 agree within 0.02 eV (about 0.2% of an ionisation energy, or 1% of an affinity), and 9 differ by over 0.1 eV. In 8 of those Psi4's total energies are the higher, as they would be if it stopped in a higher state. The median difference is 0.3 meV. ", "doubts": ["Some of these results are doubtful; see the notes after them."], "ionisation": {"vertical_ionisation_energy": {"eV": {"ωB97M-V": 8.33, "PBE0-D3(BJ)": 8.27, "r²SCAN-D4": 7.91, "B2GP-PLYP-D3(BJ)": 7.85}, "agreement": "They agree on its sign, and span 0.48 eV (6% of ωB97M-V's).", "of_which_eV": {"spin–orbit": 0.0}}, "adiabatic_ionisation_energy": {"the_ion_is": "rearranged", "eV": {"ωB97M-V": 6.5, "PBE0-D3(BJ)": 6.54, "r²SCAN-D4": 6.75, "B2GP-PLYP-D3(BJ)": 6.46}, "agreement": "They agree on its sign, and span 0.29 eV (4% of ωB97M-V's).", "of_which_eV": {"zero-point": 0.01, "spin–orbit": 0.0}}, "the_ion's_relaxation_from_the_neutral's_structure_in_ωB97M-V_eV": -1.83, "the_orbital_that_is_emptied_in_ωB97M-V": {"percent_on": {"V 3d": 82, "Cl 3p": 15}, "rms_radius_Å": 1.2, "without_that_electron_it_is_a": "singlet"}, "notes": ["V(SiMe3)Cl3⁺ has 1 new V–C contact at a bonding distance (2.36 Å) and 1 new Si–Cl contact at a bonding distance (2.19 Å).", "A spectrum is unlikely to show the adiabatic value, since that form is so unlike the neutral, and a barrier may lie between them.", "In the search's def2-SVP, the lowest form with the neutral's bonds is a singlet 1.7 eV higher, which may not be a minimum."]}, "attachment": {"vertical_electron_affinity": {"eV": {"ωB97M-V": 2.58, "PBE0-D3(BJ)": 2.52, "r²SCAN-D4": 2.28, "B2GP-PLYP-D3(BJ)": 2.65}, "agreement": "They agree on its sign, and span 0.37 eV (14% of ωB97M-V's).", "of_which_eV": {"spin–orbit": 0.0}}, "adiabatic_electron_affinity": {"eV": {"ωB97M-V": 3.23, "PBE0-D3(BJ)": 3.13, "r²SCAN-D4": 2.91, "B2GP-PLYP-D3(BJ)": 3.27}, "agreement": "They agree on its sign, and span 0.36 eV (11% of ωB97M-V's).", "of_which_eV": {"zero-point": 0.04, "spin–orbit": 0.0}}, "anion's_vertical_detachment_energy": {"eV": {"ωB97M-V": 3.74, "PBE0-D3(BJ)": 3.58, "r²SCAN-D4": 3.25, "B2GP-PLYP-D3(BJ)": 3.82}, "agreement": "They agree on its sign, and span 0.57 eV (15% of ωB97M-V's).", "of_which_eV": {"spin–orbit": 0.0}}, "the_ion's_relaxation_from_the_neutral's_structure_in_ωB97M-V_eV": -0.61, "the_extra_electron's_orbital_in_the_relaxed_anion_in_ωB97M-V": {"percent_on": {"V 3d": 84, "Cl 3p": 14}, "rms_radius_Å": 1.2, "without_that_electron_it_is_a": "doublet"}}, "breaking": {"a_threshold_is": "The least energy that an electron has to bring, for two parts at rest in their lowest forms. An ion can appear later than that, since no barrier or rate of breaking is calculated, and attachment happens only at the molecule's resonances, which aren't calculated either. A negative threshold means that the step gives out energy. To break a bond into neutrals or an ion pair, an electron usually has to excite the molecule first, which can take several eV more than the energy given. Only the breaks that are listed were calculated, and another, such as one within a ligand or the loss of H2 or HX, may need less.", "breaks": [{"parts": [{"species": "VCl3", "name": "vanadium trichloride", "spins": {"VCl3": "triplet"}, "notes": ["Its ions weren't calculated here."]}, {"species": "SiMe3", "name": "trimethylsilyl radical", "spins": {"SiMe3": "doublet", "SiMe3⁺": "singlet", "SiMe3⁻": "singlet"}, "in_ωB97M-V_eV": {"adiabatic ionisation energy": 6.05, "adiabatic electron affinity": 0.92}}], "thresholds": [{"bond dissociation energy at 0 K": "V(SiMe3)Cl3 → VCl3 + SiMe3", "eV": {"ωB97M-V": 1.74, "PBE0-D3(BJ)": 1.64, "r²SCAN-D4": 1.75, "B2GP-PLYP-D3(BJ)": 1.63}, "agreement": "They agree on its sign, and span 0.12 eV (7% of ωB97M-V's).", "of_which_eV": {"zero-point": -0.06, "spin–orbit": 0.0}}, {"dissociative ionisation": "e⁻ + V(SiMe3)Cl3 → VCl3 + SiMe3⁺ + 2 e⁻", "eV": {"ωB97M-V": 7.78, "PBE0-D3(BJ)": 7.87, "r²SCAN-D4": 8.04, "B2GP-PLYP-D3(BJ)": 7.79}, "agreement": "They agree on its sign, and span 0.26 eV (3% of ωB97M-V's).", "of_which_eV": {"zero-point": -0.08, "spin–orbit": 0.0}, "dissociation_energy_of_V(SiMe3)Cl3⁺_into_these_in_ωB97M-V_eV": 1.28}, {"dissociative attachment": "e⁻ + V(SiMe3)Cl3 → VCl3 + SiMe3⁻", "eV": {"ωB97M-V": 0.81, "PBE0-D3(BJ)": 0.92, "r²SCAN-D4": 1.06, "B2GP-PLYP-D3(BJ)": 0.85}, "agreement": "They agree on its sign, and span 0.25 eV (31% of ωB97M-V's).", "of_which_eV": {"zero-point": -0.12, "spin–orbit": 0.0}, "dissociation_energy_of_V(SiMe3)Cl3⁻_into_these_in_ωB97M-V_eV": 4.05}]}, {"parts": [{"species": "V(SiMe3)Cl2", "name": "dichloro(trimethylsilyl)vanadium", "spins": {"V(SiMe3)Cl2": "triplet", "V(SiMe3)Cl2⁺": "quartet", "V(SiMe3)Cl2⁻": "quartet"}, "in_ωB97M-V_eV": {"adiabatic ionisation energy, to V(SiMe3)Cl2⁺ (rearranged)": 6.24, "adiabatic electron affinity": 2.46}, "notes": ["V(SiMe3)Cl2⁺ has 1 new V–H contact at a bonding distance (2.09 Å) and 1 new Si–Cl contact at a bonding distance (2.17 Å)."]}, {"species": "Cl", "name": "chlorine atom", "spins": {"Cl": "doublet", "Cl⁺": "triplet", "Cl⁻": "singlet"}, "in_ωB97M-V_eV": {"adiabatic ionisation energy": 12.99, "adiabatic electron affinity": 3.59}}], "thresholds": [{"bond dissociation energy at 0 K": "V(SiMe3)Cl3 → V(SiMe3)Cl2 + Cl", "eV": {"ωB97M-V": 3.54, "PBE0-D3(BJ)": 3.61, "r²SCAN-D4": 3.93, "B2GP-PLYP-D3(BJ)": 3.62}, "agreement": "They agree on its sign, and span 0.39 eV (11% of ωB97M-V's).", "of_which_eV": {"zero-point": -0.06, "spin–orbit": -0.04}}, {"dissociative ionisation": "e⁻ + V(SiMe3)Cl3 → V(SiMe3)Cl2⁺ (rearranged) + Cl + 2 e⁻", "eV": {"ωB97M-V": 9.78, "PBE0-D3(BJ)": 9.94, "r²SCAN-D4": 10.43, "B2GP-PLYP-D3(BJ)": 9.84}, "agreement": "They agree on its sign, and span 0.65 eV (7% of ωB97M-V's).", "of_which_eV": {"zero-point": -0.03, "spin–orbit": -0.04}, "dissociation_energy_of_V(SiMe3)Cl3⁺_into_these_in_ωB97M-V_eV": 3.28}, {"dissociative ionisation": "e⁻ + V(SiMe3)Cl3 → V(SiMe3)Cl2 + Cl⁺ + 2 e⁻", "eV": {"ωB97M-V": 16.53, "PBE0-D3(BJ)": 16.59, "r²SCAN-D4": 16.96, "B2GP-PLYP-D3(BJ)": 16.51}, "agreement": "They agree on its sign, and span 0.45 eV (3% of ωB97M-V's).", "of_which_eV": {"zero-point": -0.06, "spin–orbit": -0.01}, "dissociation_energy_of_V(SiMe3)Cl3⁺_into_these_in_ωB97M-V_eV": 10.02}, {"dissociative attachment": "e⁻ + V(SiMe3)Cl3 → V(SiMe3)Cl2⁻ + Cl", "eV": {"ωB97M-V": 1.08, "PBE0-D3(BJ)": 1.26, "r²SCAN-D4": 1.69, "B2GP-PLYP-D3(BJ)": 1.17}, "agreement": "They agree on its sign, and span 0.61 eV (56% of ωB97M-V's).", "of_which_eV": {"zero-point": -0.1, "spin–orbit": -0.04}, "dissociation_energy_of_V(SiMe3)Cl3⁻_into_these_in_ωB97M-V_eV": 4.31}, {"dissociative attachment": "e⁻ + V(SiMe3)Cl3 → V(SiMe3)Cl2 + Cl⁻", "eV": {"ωB97M-V": -0.04, "PBE0-D3(BJ)": 0.09, "r²SCAN-D4": 0.36, "B2GP-PLYP-D3(BJ)": 0.11}, "agreement": "They leave its sign open, as one is within 0.05 eV of zero, and span 0.40 eV.", "of_which_eV": {"zero-point": -0.06, "spin–orbit": 0.0}, "dissociation_energy_of_V(SiMe3)Cl3⁻_into_these_in_ωB97M-V_eV": 3.19}, {"ion pair": "e⁻ + V(SiMe3)Cl3 → V(SiMe3)Cl2⁺ (rearranged) + Cl⁻ + e⁻", "eV": {"ωB97M-V": 6.19, "PBE0-D3(BJ)": 6.42, "r²SCAN-D4": 6.86, "B2GP-PLYP-D3(BJ)": 6.33}, "agreement": "They agree on its sign, and span 0.67 eV (11% of ωB97M-V's).", "of_which_eV": {"zero-point": -0.03, "spin–orbit": 0.0}}]}], "notes": ["Some or all of the channels that give an ion of VCl3 are missing here, and they may need much less than those given."]}, "structures": [{"species": "V(SiMe3)Cl3", "spin": "doublet", "⟨S²⟩_in_ωB97M-V": 0.77, "in_ωB97X-D3(BJ)": {"parts": [{"part": "V", "count": 1, "Hirshfeld_charge_e": 0.26, "Hirshfeld_spin": 1.02}, {"part": "SiMe3", "count": 1, "distances_Å": {"V–Si": 2.458}, "Hirshfeld_charge_e": 0.13, "Hirshfeld_spin": -0.07}, {"part": "Cl", "count": 2, "distances_Å": {"V–Cl": 2.154}, "Hirshfeld_charge_e": -0.14, "Hirshfeld_spin": 0.04}, {"part": "Cl", "count": 1, "distances_Å": {"V–Cl": 2.134}, "Hirshfeld_charge_e": -0.1, "Hirshfeld_spin": -0.02}], "angles_degrees": {"Cl–V–Cl": [113, 123], "Cl–V–Si": [91, 95]}, "zero_point_energy_eV": 3.17, "atoms_Å": "V 0.000 0.000 0.000; C -3.310 -1.155 0.171; Si -1.588 -1.827 0.425; C -1.189 -3.212 -0.760; C -1.305 -2.339 2.198; H -3.470 -0.849 -0.873; H -4.050 -1.934 0.421; H -3.494 -0.287 0.821; H -0.141 -3.533 -0.654; H -1.837 -4.079 -0.545; H -1.355 -2.907 -1.803; H -1.996 -3.163 2.449; H -1.496 -1.505 2.889; H -0.275 -2.692 2.352; Cl -0.705 1.257 1.601; Cl -0.692 0.196 -2.009; Cl 1.755 -1.137 0.519"}}, {"species": "V(SiMe3)Cl3⁺", "spin": "triplet", "⟨S²⟩_in_ωB97M-V": 2.01, "spins_relaxed": ["singlet", "triplet"], "starts_relaxed": {"by the learned potential": 24, "by DFT": 3}, "in_ωB97X-D3(BJ)": {"parts": [{"part": "V", "count": 1, "Hirshfeld_charge_e": 0.42, "Hirshfeld_spin": 1.83}, {"part": "SiMe3", "count": 1, "distances_Å": {"V–Si": 3.086}, "Hirshfeld_charge_e": 0.66, "Hirshfeld_spin": 0.06}, {"part": "Cl", "count": 1, "distances_Å": {"V–Cl": 2.338}, "Hirshfeld_charge_e": 0.08, "Hirshfeld_spin": 0.02}, {"part": "Cl", "count": 2, "distances_Å": {"V–Cl": 2.129}, "Hirshfeld_charge_e": -0.08, "Hirshfeld_spin": 0.04}], "angles_degrees": {"Cl–V–Cl": [115, 116, 119], "Cl–V–Si": [45, 120]}, "zero_point_energy_eV": 3.176, "atoms_Å": "V 0.000 0.000 0.000; C -4.088 -0.489 1.261; Si -2.375 -0.952 1.724; C -1.460 -1.830 0.327; C -2.068 -1.725 3.359; H -4.122 0.038 0.295; H -4.708 -1.398 1.183; H -4.536 0.160 2.030; H -0.406 -2.117 0.540; H -1.936 -2.816 0.201; H -1.585 -1.392 -0.689; H -2.571 -2.706 3.403; H -2.478 -1.100 4.167; H -0.994 -1.877 3.544; Cl -1.250 0.924 1.746; Cl -0.351 0.836 -1.927; Cl 1.981 -0.595 0.508"}}, {"species": "V(SiMe3)Cl3⁻", "spin": "triplet", "⟨S²⟩_in_ωB97M-V": 2.03, "spins_relaxed": ["singlet", "triplet"], "starts_relaxed": {"by the learned potential": 24, "by DFT": 3}, "in_ωB97X-D3(BJ)": {"parts": [{"part": "V", "count": 1, "Hirshfeld_charge_e": 0.16, "Hirshfeld_spin": 1.9}, {"part": "SiMe3", "count": 1, "distances_Å": {"V–Si": 2.473}, "Hirshfeld_charge_e": -0.24, "Hirshfeld_spin": -0.04}, {"part": "Cl", "count": 3, "distances_Å": {"V–Cl": 2.252}, "Hirshfeld_charge_e": -0.3, "Hirshfeld_spin": 0.05}], "angles_degrees": {"Cl–V–Cl": [116], "Cl–V–Si": [102]}, "zero_point_energy_eV": 3.126, "atoms_Å": "V 0.000 0.000 0.000; C -3.391 -1.298 0.237; Si -1.589 -1.837 0.465; C -1.311 -3.320 -0.682; C -1.432 -2.483 2.241; H -3.561 -0.951 -0.795; H -4.092 -2.126 0.447; H -3.630 -0.461 0.913; H -0.286 -3.710 -0.563; H -2.022 -4.139 -0.469; H -1.432 -3.019 -1.735; H -2.143 -3.306 2.439; H -1.627 -1.673 2.963; H -0.411 -2.855 2.425; Cl -0.605 1.548 1.519; Cl -0.462 0.502 -2.146; Cl 1.980 -1.006 0.370"}}], "notes_on_the_results": {"doubts": ["In the reference determinant of B2GP-PLYP-D3(BJ), V(SiMe3)Cl3 is a mixture of spins (⟨S²⟩ is 1.12, against 0.75 for a pure doublet), which makes B2GP-PLYP-D3(BJ) less sure.", "In the reference determinant of B2GP-PLYP-D3(BJ), V(SiMe3)Cl2 is a mixture of spins (⟨S²⟩ is 2.32, against 2.00 for a pure triplet), which makes B2GP-PLYP-D3(BJ) less sure.", "In the reference determinant of B2GP-PLYP-D3(BJ), V(SiMe3)Cl3 at the anion's structure is a mixture of spins (⟨S²⟩ is 1.24, against 0.75 for a pure doublet), which makes B2GP-PLYP-D3(BJ) less sure."]}, "run_times": ["ωB97X-D3(BJ) relaxations of a neutral species, with its vibrations, and its single points in four functionals and with spin–orbit coupling, and its ions at that structure, its Hartree–Fock orbitals and its dipole in small fields, in PySCF, 2 runs (16 to 17 atoms): 3,506 to 3,942 s each on 8 vCPUs (AMD EPYC).", "search over the ions' shapes, conformers and spins, with the learned potential OrbMol-v2, 3 runs (13 to 17 atoms): 48 to 59 s each on 4 vCPUs (AMD EPYC).", "ωB97X-D3(BJ) relaxations of a cation, with its vibrations, and its single points in four functionals and with spin–orbit coupling, in PySCF, 2 runs (16 to 17 atoms): 1,481 to 2,210 s each on 8 vCPUs (AMD EPYC).", "ωB97X-D3(BJ) relaxations of an anion, with its vibrations, and its single points in four functionals and with spin–orbit coupling, in PySCF, 2 runs (16 to 17 atoms): 2,685 to 3,584 s each on 8 vCPUs (AMD EPYC).", "ωB97X-D3(BJ) relaxations of a neutral species, with its vibrations, and its single points in four functionals and with spin–orbit coupling, in PySCF (4 atoms): 409 s on 4 vCPUs (Intel Xeon).", "ωB97X-D3(BJ) relaxations of a neutral species, with its vibrations, and its single points in four functionals and with spin–orbit coupling, and its ions at that structure, its Hartree–Fock orbitals and its dipole in small fields, in PySCF, 2 runs (1 to 13 atoms): 20 to 498 s each on 4 vCPUs (AMD EPYC).", "ωB97X-D3(BJ) relaxations of a cation, with its vibrations, and its single points in four functionals and with spin–orbit coupling, in PySCF, 2 runs (1 to 13 atoms): 14 to 216 s each on 4 vCPUs (AMD EPYC).", "ωB97X-D3(BJ) relaxations of an anion, with its vibrations, and its single points in four functionals and with spin–orbit coupling, in PySCF, 2 runs (1 to 13 atoms): 13 to 260 s each on 4 vCPUs (AMD EPYC).", "search over shapes, conformers and spins, with the learned potential OrbMol-v2 (16 atoms): 30 s on 4 vCPUs (AMD EPYC).", "ωB97X-D3(BJ) relaxations of a cation, with a single point in ωB97M-V, in PySCF (16 atoms): 81 s on 8 vCPUs (AMD EPYC)."]}